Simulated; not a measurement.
{"formula": "LaNiRuAs2", "space_group": "P4/nmm", "property": "relaxed structure and formation energy", "method": {"name": "r²SCAN", "program": "dft", "known_error": "On compounds other than oxides and halides in our tests, it missed measured formation enthalpies by 0.06 eV per atom and volumes by 1.6% on average. Its competing phases and elements may have used any of our builds. Put on one zero, their energies agreed within 0.13 meV per atom in nine of ten, but about one magnetic run in fifty ended in another state."}, "notes": ["A learned potential took the relaxation's first steps, and DFT finished it. No distortion of lower symmetry was looked for, except any that an order of spins or orbitals brings, so the crystal may be unstable against one.", "The hull is built from a list of measured and predicted phases of these elements, in the same method. Most of those were relaxed by a learned potential and then loosely by DFT, which in a few left the potential's cell as it was.", "In our tests the cohesive energies of 22 transition metals missed by 0.4 eV per atom on average, and a compound carries its elements' errors in proportion.", "The states at the Fermi level are averaged over about 0.1 eV.", "A label such as As1 counts that element's sites, in the structure's order.", "Our list of phases has no other structure of this formula, so none was compared."], "values": {"formation_energy_eV_per_atom": -0.914, "energy_above_hull_meV_per_atom": 0, "cohesive_energy_eV_per_atom": 5.04, "band_gap_eV": 0.0, "states_at_fermi_level_per_eV_per_atom": 0.67, "unenhanced_sommerfeld_coefficient_mJ_per_K2_per_mol_of_atoms": 1.57, "density_g_per_cm3": 8.46, "volume_Å3_per_atom": 17.6, "magnetic_order": "none", "dimensions_of_bonding": 3, "is_polar": false, "nearest_neighbours_Å": {"Ni–As": 2.39, "Ru–As": 2.49, "La–As": 3.16}, "neighbours": {"La": "8 As (4 at 3.16 and 4 at 3.26 Å), 4 Ru at 3.27 Å and 5 Ni (4 at 3.28 and 1 at 3.40 Å) [1 more As at 3.74 Å]", "Ni": "5 As (4 at 2.39 and 1 at 2.45 Å) and 5 La (4 at 3.28 and 1 at 3.40 Å) [distorted NiAs₅ square pyramid]", "Ru": "4 As at 2.49 Å, 4 Ru at 3.03 Å and 4 La at 3.27 Å [RuAs₄ tetrahedron, angles 105 to 119°]", "As1": "4 Ni at 2.39 Å and 4 La at 3.16 Å", "As2": "1 Ni at 2.45 Å, 4 Ru at 2.49 Å and 4 La at 3.26 Å"}, "shortest_distances_of_other_pairs_Å": {"Ni–Ni": 3.71}, "lowest_mixture_of_other_formulas": [{"formula": "LaNi2As2", "space_group": "P4/nmm", "share_of_atoms": 0.5, "formation_energy_eV_per_atom": -0.926, "structure_is_from": "the Materials Project"}, {"formula": "LaAs", "space_group": "Fm-3m", "share_of_atoms": 0.2, "formation_energy_eV_per_atom": -1.838, "structure_is_from": "the Materials Project"}, {"formula": "RuAs2", "space_group": "Pnnm", "share_of_atoms": 0.15, "formation_energy_eV_per_atom": -0.451, "structure_is_from": "the Materials Project"}, {"formula": "Ru", "share_of_atoms": 0.15}], "energy_above_that_mixture_meV_per_atom": -16}, "structure": {"origin_choice": 2, "cell": {"a": 4.283, "c": 9.594}, "sites": [["La", "2c", 0.25, 0.25, 0.2576], ["Ni", "2c", 0.25, 0.25, 0.6116], ["Ru", "2a", 0.75, 0.25, 0], ["As", "2b", 0.75, 0.25, 0.5], ["As", "2c", 0.25, 0.25, 0.8674]], "relaxed_in": "r²SCAN", "before_relaxation": {"source": "a guess, made by putting other elements into another crystal's structure, and relaxing or resizing it with learned potentials", "space_group": "P4/nmm", "origin_choice": 2, "cell": {"a": 4.266, "c": 9.639}, "sites": [["La", "2c", 0.25, 0.25, 0.258], ["Ni", "2c", 0.25, 0.25, 0.6136], ["Ru", "2a", 0.75, 0.25, 0], ["As", "2b", 0.75, 0.25, 0.5], ["As", "2c", 0.25, 0.25, 0.8674]]}}, "notes_on_the_results": {"notes": ["Through its 8 As, La shares faces with 4 La and 5 Ni, edges with 4 La and 4 Ru, and corners with 4 La, 4 Ni and 8 Ru. Through its 5 As, Ni shares faces with 5 La, edges with 4 Ni, and corners with 4 La, 4 Ni (Ni–As–Ni 127°) and 4 Ru. Through its 4 As, Ru shares edges with 4 La and 4 Ru, and corners with 8 La, 4 Ni and 4 Ru (Ru–As–Ru 119°).", "The formation energy is relative to double hcp La, ferromagnetic fcc Ni, hcp Ru and black As (not its usual form).", "The relaxed crystal is itself among the listed phases, one built by analogy with a form of LaNiRhAs₂.", "No lower state came from starting with parallel or opposed spins."]}, "run_times": {"relaxation_and_ground_state": ["The learned potential PET-OMat, first guess at the structure, which DFT may not use (10 atoms): 10 s on 4 vCPUs (AMD EPYC).", "r²SCAN single point, 10 runs: from 5 s (10 atoms, 192 k-points, light settings) to 53 s (20 atoms, 98 k-points, spin-polarised, light settings) on 4 vCPUs (AMD EPYC), summing to 2.9 min.", "r²SCAN single point, 2 runs (20 atoms, 96 k-points, spin-polarised, light settings): 16 to 25 s each on 16 vCPUs (AMD EPYC).", "r²SCAN relaxation (10 atoms, 216 k-points, 6 steps): 28 s on 4 vCPUs (AMD EPYC).", "r²SCAN single point with band energies (10 atoms, 256 k-points, bands at 126 k-points): 10 s on 16 vCPUs (AMD EPYC).", "Together these used 28 vCPU-minutes."]}}